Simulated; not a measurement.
{"formula": "CaCo2Si3", "space_group": "Cmcm", "property": "electric field gradients and quadrupole couplings", "method": {"name": "r²SCAN", "program": "dft", "known_error": "In our tests on 74 crystals, 83 quadrupole couplings of various elements lay typically 10% from the measured ones, and within 25% four times in five, though small ones can be far off."}, "notes": ["The gradients are for atoms at rest. Vzz is the tensor's principal value of largest size. A coupling is the size of eQVzz/h, for the isotope's tabulated quadrupole moment Q (Stone, IAEA, INDC(NDS)-0833, 2021). A site's number counts its element's sites in the structure's order.", "The remaining notes are on the crystal's structure and ground state.", "r²SCAN puts the magnetic metals Cr, Fe and Co too low in energy beside many of their compounds, so one that has been made can seem unstable, most of all where that element is among its competing phases."], "caution": "Some of these results are doubtful; see the notes after them.", "values": {"sites": {"Ca": {"Vzz_1e21_V_per_m2": -1.5, "asymmetry": 0.57, "isotope": "43Ca", "quadrupole_coupling_size_MHz": 1.48, "highest_NQR_line_MHz": 0.307}, "Co": {"Vzz_1e21_V_per_m2": -2.74, "asymmetry": 0.27, "Vzz_axis": "at 36° to its shortest bond (to Si)", "isotope": "59Co", "quadrupole_coupling_size_MHz": 27.8, "highest_NQR_line_MHz": 5.91}, "Si1": {"Vzz_1e21_V_per_m2": -3.63, "asymmetry": 0.38}, "Si2": {"Vzz_1e21_V_per_m2": -4.48, "asymmetry": 0.36}}}, "structure": {"cell": {"a": 9.526, "b": 7.202, "c": 4.972}, "sites": [["Ca", "4c", 0, 0.1562, 0.25], ["Co", "8e", 0.3045, 0, 0], ["Si", "4c", 0, 0.5716, 0.25], ["Si", "8g", 0.1956, 0.7811, 0.25]], "relaxed_in": "r²SCAN", "starting_structure": "a calculated one from the Alexandria database"}, "ground_state": {"method": "r²SCAN", "program": "dft", "energy_above_hull_meV_per_atom": 9, "magnetic_order": "none"}, "notes_on_the_results": {"notes": ["By Löwdin's projections, Co's d orbitals hold 8.09 electrons, and dxy + dx²−y² − (dxz + dyz)/2 − dz² is +0.02, with z along the axis of Vzz. These counts move charge from anions to cations, so they compare only between sites with like neighbours, and to about 0.03 electron. A positive imbalance makes Vzz more positive, but uneven p orbitals, which aren't counted, often outweigh it.", "At Ca, Si1 and Si2, a coarser mesh of k-points may change the gradient by up to a quarter, or by 0.04 × 10²¹ V/m² where it is small."]}, "run_times": {"this_property": ["r²SCAN single point with electric field gradients (12 atoms, 1,134 k-points): 14 s on 16 vCPUs (AMD EPYC).", "r²SCAN single point with electric field gradients (12 atoms, 490 k-points): 21 s on 4 vCPUs (AMD EPYC).", "r²SCAN single point (12 atoms, 490 k-points): 36 s on 4 vCPUs (AMD EPYC).", "Together these used 7.5 vCPU-minutes."]}}